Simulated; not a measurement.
{"formula": "AgGaS2", "space_group": "I-42d", "property": "the elastic constants, and the bulk, shear and Young's moduli", "method": {"name": "small strains, starting from the crystal as relaxed in PBEsol", "program": "our DFT code", "run_in": "PBEsol", "as_run": ["Our DFT code strained the relaxed crystal, in PBEsol."], "in_general": "The cell is strained slightly along each independent direction, its atoms are relaxed, and the elastic constants are read from the stresses, in the ground state's own method and magnetic order. The moduli are Hill's means for a dense polycrystal at 0 K. They say how a perfect crystal gives at first, and nothing of when it yields or breaks. Our DFT code, VASP or ABINIT gives the forces and stresses, and our own scripts fit the constants to them. Outside our DFT code they also relax the atoms, and they correct VASP's stress for its cutoff."}, "notes": ["Our DFT code strained the relaxed crystal, in PBEsol."], "structure": {"cell": {"a": 5.653, "c": 10.493}, "sites": [["Ag", "4a", 0, 0, 0], ["Ga", "4b", 0, 0, 0.5], ["S", "8d", 0.2816, 0.25, 0.125]], "relaxed_in": "PBEsol", "starting_structure": "a measured one from the Crystallography Open Database"}, "values": {"bulk_modulus_in_GPa": 72, "shear_modulus_in_GPa": 22, "Young's_modulus_in_GPa": 60}, "notes_on_the_results": {"notes": ["Elastic constants in GPa (atoms relaxed under strains of about 1%, x along a and y in the plane of a and b): C₁₁ = 94.0, C₁₂ = 64.8, C₁₃ = 62.5, C₃₃ = 85.4, C₄₄ = 27.0, C₆₆ = 35.8.", "A polycrystal, by Hill's mean: bulk modulus 72.4 GPa, shear modulus 21.9 GPa, Young's modulus 59.7 GPa, Poisson's ratio 0.36."]}, "run_times": {"this_calculation": ["Our DFT code, PBEsol relaxation in a fixed cell for the elastic constants, 4 runs (8 atoms, 392 k-points): from 29 s (5 steps) to 92 s (7 steps) on 16 vCPUs (Intel Xeon), summing to 3.2 min.", "Our DFT code, PBEsol relaxation in a fixed cell for the elastic constants (8 atoms, 392 k-points, 3 steps): 32 s on 4 vCPUs (Intel Xeon).", "Our DFT code, PBEsol single point for the elastic constants (8 atoms, 392 k-points): 9 s on 4 vCPUs (Intel Xeon).", "Together these used 54 vCPU-minutes."]}}